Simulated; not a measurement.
{"step": "SiH4* → SiH3* + H*", "covered_by": "N(CH3)2*, 5 in the cell, or 4.0 a nm²", "face": "tetragonal WSi₂(112)", "about": "Part of a network of reactions for the thermal atomic layer deposition of WSi2 on itself. The slab was cut from the crystal at rev-vdW-DF2's lattice (a = 3.226, c = 7.858 Å), and is 8.4 Å thick, with its lowest 57% of atoms held and Si outermost. In rev-vdW-DF2 it had the lowest surface energy of 19 endings of 9 low-index faces that aren't polar, each in its smallest cell, at chemical potentials midway between those of the film's equilibria with its two neighbouring solids. In rev-vdW-DF2's tests of this slab with Cl, CO and an adatom, a finer k-mesh than the energies' moved an energy of adsorption by up to 0.005 eV (0.3%), a wider cell (where the site was the same) by 0.04 eV (2.4%), and more held layers by 0.09 eV (5.5%), where the percentages are of those energies' mean size. Its outer atoms shift off their symmetric places, in patterns that lie within 0.02 eV a cell of one another. The film is taken to be this form of the crystal, though it may grow in another, or be amorphous.", "method": "Plane-wave PAW DFT in our DFT code. rev-vdW-DF2 made the structures and vibrations, from starts that learned potentials proposed, and r²SCAN+rVV10, optB88-vdW and RPBE are single points on those structures. optB88-vdW is close kin to rev-vdW-DF2, so their agreement shows little. RPBE has no dispersion, so it binds large fragments too weakly, to the slab and to each other. A star marks what is adsorbed. Energies are electronic, with no zero-point energy unless they say so. PET-MAD ran with D3 dispersion. The slab is W24Si60, with its lowest 48 atoms held, in a cell of 1.24 nm² by 27.5 Å, with a dipole correction. Its k-mesh is 2×2 shifted for structures and 3×3 for energies, which are extrapolated from a Gaussian smearing of 0.2 eV. Each energy had a search for lower electronic states. rev-vdW-DF2's also tested for a magnet, and the other methods have spin only where it found one. In a bond or a structure the slab's atoms are marked (s) and the layer's (l), and z is from the slab's highest atom under the layer alone. Atoms count as bonded within 1.22 times the sum of their covalent radii plus 0.1 Å, and hollows of different stacking aren't told apart. Wavenumbers are with the slab held still, so by the reduced mass the stretch of a bond to one of its atoms is too low, by up to about half where that atom is much the lighter. The layer is held still too, so the stretch of a heavy atom's bond to one of its light atoms can be several times too low. The layer's copies are spectators, and whatever the equation names is added to them. Every structure has that same count, which stay whole on the slab but are arranged anew, and its energy is taken against the layer alone, as its own search arranged it, which needn't be the lowest way. What is added can squeeze the spectators into the rest of a small cell, which can cost more than on a wide face at this coverage. Only a metal atom that is added, bare or in a complex, may bond to spectators, and not if one of its ligands is their like. Any other bond to one counts as another species, and so as another step. Whether such a layer would form, or last at a process's temperature, isn't tested here. Each reactant and product is at its lowest found, in a cell of its own with the whole layer. But SiH4* was sought by landing the free molecule, so a lower form may lie behind a barrier. A path may pass through such a form, and the values still count from the given one.", "the_layer_alone_in_rev-vdW-DF2": {"copies_by_their_bonds": {"N to 1 Si": 5}}, "search": "The learned potential PET-MAD began 18 scans and 40 guesses with the bonds half made, tried tops in 112 further arrangements of the spectators, and refined the lowest. DFT tried 2 of its lowest paths, and a lower one may exist. Moves between sites, of the spectators too, are taken to be faster than the step.", "known_errors": ["Against 15 barriers of small molecules on Ru, Rh, Ir and NiAl, derived from measurements (three are those of functionals that match molecular beams, one of them RPBE), the mean absolute error was 0.41 eV (46% of the mean size) in rev-vdW-DF2, 0.50 (55%) in r²SCAN+rVV10, 0.35 (39%) in optB88-vdW and 0.16 (18%) in RPBE. On average rev-vdW-DF2 put the 7 from the gas 0.56 eV (77%) too low, the 5 splittings on the surface 0.29 eV (31%) too low and the 3 recombinations 0.28 eV (22%) too high. In rev-vdW-DF2, 29 differences between them of over 0.2 eV (0.87 on average) were 58% off, and 86% had the right sign. So rev-vdW-DF2 missed our pass mark (0.2 eV and 25%, with differences under 50% off and 85% right in sign). RPBE met it. Trends between faces are barely tested. No measured case had a halogen, a precursor or a large ligand, or was on Mo or a silicide.", "That check is of clean faces. Among spectators only two values were checked, water's binding among O on Ru and CO's barrier to burning among O on Rh (with 0.44 of a layer, against the measured 0.5), and the mean absolute error was 0.18 eV (20% of the mean size) in rev-vdW-DF2, 0.33 (37%) in r²SCAN+rVV10, 0.18 (21%) in optB88-vdW and 0.27 (30%) in RPBE. These are too few for a pass.", "A lower arrangement may exist. A fragment that is no step's reactant has seldom had such a start.", "Of 161 random states and tops on covered faces, a search twice as long from another seed found one lower by over 0.1 eV for 29 (18%), by 1.12 eV at most, and only a higher one for 25. It found one for 1 of the 2 that had none.", "In 14 random cases with no spin in the narrower cells, VASP's r²SCAN+rVV10 gave the saddles' heights over their two ends within 0.008 eV of this program's on average (1.0% of their mean size), and 0.04 eV at worst."], "outcome": "The top is a saddle that was converged on DFT's forces, with a negative curvature along its mode. DFT relaxations from its two sides gave the structures before and after it. Those could stop at 0.05 eV/Å, so either may be a shelf and no true minimum.", "top_above_the_reactants_eV": {"covered": {"rev-vdW-DF2": 0.74, "r²SCAN+rVV10": 0.68, "optB88-vdW": 0.83, "RPBE": 1.33, "range": "0.65 eV, 73% of their mean size (0.15 eV without RPBE)"}, "clean": {"rev-vdW-DF2": 0.45, "r²SCAN+rVV10": 0.38, "optB88-vdW": 0.55, "RPBE": 0.59}}, "top_above_the_free_molecule_eV": {"covered": {"rev-vdW-DF2": 0.51, "r²SCAN+rVV10": 0.43, "optB88-vdW": 0.51, "RPBE": 1.5, "range": "1.07 eV, 145% of their mean size (0.08 eV without RPBE)", "signs": "agree"}, "clean": {"rev-vdW-DF2": 0.22, "r²SCAN+rVV10": 0.15, "optB88-vdW": 0.27, "RPBE": 0.7}}, "top_above_the_products_eV": {"covered": {"rev-vdW-DF2": 1.39, "r²SCAN+rVV10": 1.44, "optB88-vdW": 1.47, "RPBE": 1.49, "range": "0.10 eV, 7% of their mean size (0.08 eV without RPBE)"}, "clean": {"rev-vdW-DF2": 1.62, "r²SCAN+rVV10": 1.74, "optB88-vdW": 1.7, "RPBE": 1.77}}, "reaction_energy_eV": {"covered": {"rev-vdW-DF2": -0.65, "r²SCAN+rVV10": -0.76, "optB88-vdW": -0.64, "RPBE": -0.16, "range": "0.60 eV, 109% of their mean size (0.12 eV without RPBE)", "signs": "agree"}, "clean": {"rev-vdW-DF2": -1.17, "r²SCAN+rVV10": -1.36, "optB88-vdW": -1.15, "RPBE": -1.18}}, "rise_of_the_top_from_the_clean_face_eV": {"rev-vdW-DF2": 0.28, "r²SCAN+rVV10": 0.29, "optB88-vdW": 0.23, "RPBE": 0.8, "range": "0.57 eV, 142% of their mean size (0.06 eV without RPBE)", "signs": "agree"}, "rates": {"about": "By transition-state theory, at kT/h over the highest in free energy of the top and the two sides, with no tunnelling, diffusion or count of equivalent paths. Where two fragments meet, a constant is per site, and is to be multiplied by both coverages. The adsorbate's atoms vibrate harmonically on a rigid slab, with imaginary modes and those under 50 cm⁻¹ raised to that, which understates the entropy of what is loosely bound. They leave out the layer's own vibrations and the entropy of its arrangements.", "°C": [200, 300, 400], "forward": {"rev-vdW-DF2_zero_point_change_to_the_top_eV": -0.04, "rev-vdW-DF2_prefactor_over_the_top_at_300_°C_per_s": "6.2e+10", "log10_rate_constant_per_s": {"rev-vdW-DF2": [3.4, 4.6, 5.5], "r²SCAN+rVV10": [4.0, 5.2, 6.0], "optB88-vdW": [2.4, 3.9, 4.9], "RPBE": [-2.9, -0.5, 1.1], "range": [6.9, 5.7, 4.9], "range_without_RPBE": [1.6, 1.3, 1.1]}}, "backward": {"rev-vdW-DF2_zero_point_change_to_the_top_eV": -0.05, "rev-vdW-DF2_prefactor_over_the_top_at_300_°C_per_s": "6.6e+12", "log10_rate_constant_per_s": {"rev-vdW-DF2": [-1.5, 1.0, 2.8], "r²SCAN+rVV10": [-2.1, 0.6, 2.4], "optB88-vdW": [-2.4, 0.3, 2.2], "RPBE": [-2.6, 0.2, 2.1], "range": [1.1, 0.8, 0.7], "range_without_RPBE": [0.9, 0.7, 0.6]}}, "from_the_gas": {"about": "Of an ideal gas that is trapped at every collision, and then either leaves or takes this step, on 15 sites a nm². It assumes a free way to where the path begins, which may be a ready hole in the layer, so the real chance may be orders of magnitude lower.", "collisions_per_site_and_s_at_10_Pa": [14000.0, 13000.0, 12000.0], "log10_chance_per_collision_if_the_way_in_is_free": {"rev-vdW-DF2": [-8.3, -7.3, -6.5], "r²SCAN+rVV10": [-7.6, -6.7, -6.0], "optB88-vdW": [-8.3, -7.3, -6.5], "RPBE": [-18.9, -16.0, -14.0], "range": [11.3, 9.3, 8.0], "range_without_RPBE": [0.7, 0.6, 0.5]}}}, "in_rev-vdW-DF2": {"apart": {"SiH4*": "it lies clear of the slab", "H*": "H to 1 Si", "SiH3*": "Si to 1 Si"}, "along_the_path": {"before": {"eV_against_the_top_on_the_structures_mesh": -0.67, "parting_Si1–H3_Å": 1.49, "bonded": "it lies clear of the slab"}, "top": {"eV_against_the_top_on_the_structures_mesh": 0.0, "parting_Si1–H3_Å": 1.81, "bonded": "Si to 1 Si; H to 1 Si"}, "after": {"eV_against_the_top_on_the_structures_mesh": -0.41, "parting_Si1–H3_Å": 2.98, "bonded": "Si to 1 Si; H to 1 Si"}}, "at_the_top": {"bonds_to_the_slab_Å": {"Si1–Si(s)": [2.81], "H3–Si(s)": [1.6]}, "own_bonds_Å": {"Si1–H2": 1.49, "Si1–H3": 1.81, "Si1–H4": 1.51, "Si1–H5": 1.49}, "bader_charge_e": -0.43, "bader_charges_e": {"Si1": 2.13, "H2": -0.63, "H3": -0.64, "H4": -0.65, "H5": -0.64}, "work_function_eV": {"the_layer_alone": 3.69, "with_it": 3.78}, "wavenumbers_cm-1": "292i 101 163 213 322 444 582 704 806 866 968 1608 2023 2126 2166", "to_the_nearest_spectators_Å": ["H2–H(l) 1.95", "H5–H(l) 2.81", "Si1–H(l) 2.87"], "structure_Å": "Si1 0.00 0.00 1.98; H2 -1.41 0.09 2.47; H3 1.16 -1.26 1.39; H4 0.71 -0.45 3.24; H5 0.57 1.34 1.65; Si(s) -1.11 -0.61 -0.53; Si(s) 1.51 -1.41 -0.17; H(l) -3.17 -0.48 1.85; H(l) 1.39 3.54 3.18; H(l) 2.72 0.89 1.87"}}, "notes": ["The two faces' tops are bound in unlike ways, so their difference includes a change of path.", "In RPBE the reactant lies above the free molecule at this structure, so barriers and rates from that state mean little there."], "doubts": ["Some of these results are doubtful; see the notes after them."], "notes_on_the_results": {"doubts": ["In rev-vdW-DF2 2 of 3 starts of SiH3* on the clean face didn't stay as they were. The lowest of those became SiH2* + H*, 0.44 eV below the given state, which may be short-lived."]}, "run_times": ["a search for a fragment's layers with the learned potential PET-MAD (165 atoms): 5,395 s on 16 vCPUs (AMD EPYC).", "anneals by molecular dynamics, and relaxations with a learned potential, and not DFT (129 atoms): 86 s on one shared H100.", "relaxations with a learned potential, and not DFT (129 atoms): 1 s on one shared H100.", "rev-vdW-DF2 relaxation of a slab in our DFT code, 5 runs (129 atoms): 134 to 363 s each on 16 vCPUs (AMD EPYC).", "rev-vdW-DF2 single point on a slab in our DFT code, with a search for lower electronic states, 4 runs (129 to 134 atoms): 40 to 313 s each on 16 vCPUs (AMD EPYC).", "a search for a fragment's poses with the learned potential PET-MAD (89 atoms): 140 s on 16 vCPUs (AMD EPYC).", "a search for a step's saddles with the learned potential PET-MAD, 2 runs (89 to 134 atoms): 1,162 to 2,799 s each on 16 vCPUs (AMD EPYC).", "a search for a fragment's poses among spectators with the learned potential PET-MAD (134 atoms): 490 s on 16 vCPUs (AMD EPYC).", "rev-vdW-DF2 search for a saddle and its ends in our DFT code, with the learned potential PET-MAD choosing the steps (134 atoms): 2,351 s on 16 vCPUs (Intel Xeon).", "r²SCAN+rVV10 single point on a slab in our DFT code, with a search for lower electronic states, 2 runs (129 to 134 atoms): 128 to 164 s each on 16 vCPUs (AMD EPYC).", "optB88-vdW single point on a slab in our DFT code, with a search for lower electronic states, 2 runs (129 to 134 atoms): 52 to 55 s each on 16 vCPUs (AMD EPYC).", "RPBE single point on a slab in our DFT code, with a search for lower electronic states, 2 runs (129 to 134 atoms): 35 to 37 s each on 16 vCPUs (AMD EPYC).", "rev-vdW-DF2 force constants of an adsorbate by finite differences in our DFT code (134 atoms): 361 s on 16 vCPUs (AMD EPYC)."]}